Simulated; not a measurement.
{"formula": "KRhHF6", "space_group": "P1", "property": "refractive index and optical absorption", "method": {"name": "r²SCAN by independent particles, moved to HSE06's gap, without excitons, local fields, phonons or spin–orbit coupling", "program": "dft", "known_error": "We have no test on magnets, and in our tests on 54 other crystals with direct gaps over 1.2 eV, it missed the refractive index measured below the gap by 3% on average."}, "notes": ["The onsets share the error of HSE06's gap. In our one test on a magnet of a 4d or 5d metal HSE06's gap was about 2 eV wider than the measured one, and in 44 magnetic insulators of 3d metals it missed by 0.7 eV on average.", "Coordinates of k are in the reciprocal axes of the conventional cell.", "The remaining notes are on the crystal's structure and ground state.", "r²SCAN can choose the wrong magnetic order, or give one to a crystal that really has none."], "caution": "Some of these results are doubtful; see the notes after them.", "structure": {"cell": {"a": 4.731, "b": 5.086, "c": 5.281, "alpha": 78.22, "beta": 81.67, "gamma": 96.01}, "sites": [["K", "1a", 0, 0, 0], ["Rh", "1a", 0.5043, 0.542, 0.5454], ["H", "1a", 0.014, 0.3671, 0.3908], ["F", "1a", 0.197, 0.6168, 0.7793], ["F", "1a", 0.2165, 0.2659, 0.4701], ["F", "1a", 0.4219, 0.7782, 0.248], ["F", "1a", 0.5737, 0.2777, 0.8267], ["F", "1a", 0.756, 0.8236, 0.5984], ["F", "1a", 0.8404, 0.446, 0.3019]], "relaxed_in": "r²SCAN", "starting_structure": "a calculated one from the Alexandria database"}, "values": {"refractive_index_at_long_wavelengths": 1.61, "electronic_permittivity": 2.59, "refractive_index_at_589_nm": 1.68, "refractive_index_at_589_nm_by_polarisation": {"at 44° from c": 1.58, "at 48° from b": 1.68, "at 46° from c": 1.76}, "birefringence_at_long_wavelengths": 0.138, "birefringence_at_589_nm": 0.179, "abbe_number": null, "onset_of_direct_absorption_at_1_per_μm_eV": 2.39, "onset_above_band_gap_eV": 0.01, "onset_of_direct_absorption_at_10_per_μm_eV": 2.44, "direct_absorption_at_589_nm_per_μm": 0, "efficiency_of_an_ideal_solar_cell_0.5_μm_thick_by_direct_absorption_percent": 6.6}, "ground_state": {"method": "r²SCAN", "program": "dft", "energy_above_hull_meV_per_atom": 29, "magnetic_order": "ferromagnetic", "kind_of_order_is_decided_in_this_method": false}, "notes_on_the_results": {"notes": ["Every transition is moved up by 1.79 eV, which makes the least direct gap 2.39 eV, as in HSE06. That is also its band gap, to within 0.02 eV.", "The transition across r²SCAN's least direct gap, at the zone-boundary point k = (0.5, 0, 0.5), is forbidden or nearly so: its Kane energy 2|p|²/m is under 0.01 eV. No transition at that point up to 3.0 eV higher has a mean Kane energy of 1 eV. But absorption is strong just above that gap, so the transition across the least direct gap doesn't describe the edge.", "The polarisations' onsets lie close together: their spread, from where one reaches 1 per μm to where all do, is 0.02 eV.", "Up to 9 eV, the mean ε₂, smoothed by 0.1 eV, has peaks of 2.6 at 5.2 eV, 0.56 at 5.8 eV and 4.8 at 8.4 eV.", "The mean index doesn't rise from 656 nm to 486, where it is 1.65 and 1.55, so it has no Abbe number.", "Sunlight (AM1.5G) offers 7.9 mA/cm² above the band gap of 2.37 eV, of which a film 500 nm thick on a mirror, with no reflection at its front, absorbs 3.5. With only the radiative loss of a perfect absorber with that gap, a film's efficiency would be 6.6%. That is as uncertain as the absorption near the edge.", "The shift exceeds the gap that it corrects, so the strength of the absorption near the edge is uncertain. Where that absorption is strong, the index is uncertain too, even at long wavelengths. In a magnet one shift for all transitions is crude, and those within an ion's own shell, which colour many such crystals, are missing.", "The remaining notes are on the crystal's structure and ground state.", "The crystal's relaxation moved far from the starting structure.", "The magnetic order is undecided, since the lowest states are too close to rank with confidence.", "Without a U, the gap in r²SCAN of a compound with moments on an open d shell can be several times too narrow.", "The ground state leaves out spin–orbit coupling, which is strong on Rh, and can change or remove the moments, and with them the order and any gap."]}, "run_times": {"this_property": ["HSE06 single point with band energies (9 atoms, 60 k-points, bands at 7 k-points, spin-polarised): 42 s on 16 vCPUs (Intel Xeon).", "r²SCAN single point with independent-particle optics (9 atoms, 336 k-points, 168-point k-mesh for the optics, 68 bands, k·p interpolation between the k-points, spin-polarised): 78 s on 16 vCPUs (Intel Xeon).", "r²SCAN single point with independent-particle optics (9 atoms, 336 k-points, 1 k-point for the optics, 18 empty bands, spin-polarised): 88 s on 16 vCPUs (Intel Xeon).", "Together these used 55 vCPU-minutes."]}}